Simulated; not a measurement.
{"formula": "PbS", "space_group": "Fm-3m", "property": "point defect", "of": {"defect": "interstitial Cr"}, "method": {"name": "r²SCAN+rVV10 supercell at one k-point, searched from several starting structures in PBEsol, corrected for its size, and set against HSE06's band edges, with the energies of the states that are stable or nearly so from a larger supercell of 128 atoms", "program": "VASP 6.6.1, with our DFT code for the band edges and the permittivity, and pydefect 0.10.1 for the correction", "known_error": "Twenty-nine levels of Ti to Cu, nearly all in tetrahedral semiconductors, were 0.2 eV from measured ones on average, but both in gaps of over 3.5 eV were 0.8 too high; formation energies were 0.5 eV off for Schottky and Frenkel pairs, nearly all in halides, and a like calculation of neutral oxygen vacancies was 0.8 eV off; those tests had no larger supercell. This method failed a later check on impurities in Ge, which was that check's only host with a gap under 1 eV. It missed 7 of 21 measured levels, and we allowed at most a fifth. With each missed one put at a band edge, it was off by 24% of the gap on average, and a guess of mid-gap by 23%. That leaves out 9 more, which it hadn't settled or hadn't been run for."}, "notes": ["Charges from +4 to 0 were calculated, in a supercell of 54 atoms whose images lie 12.6 Å apart. There, at one mean-value k-point, away from Γ, VASP relaxed 23 defect structures with PBEsol, and then, with r²SCAN+rVV10, the best at each charge that the defect held. A relaxation stops, often at its first step in the second functional, once it is predicted to gain under 4 meV more in the first or 8 meV in the second, and that gain is counted. One that runs out of steps may have up to 50 meV left. The size correction (after Kumagai and Oba) uses a static permittivity of over 200.", "The remaining notes are on the crystal's structure and ground state.", "The ground state's two gaps alone don't show whether spin–orbit coupling has inverted the bands.", "Without spin–orbit coupling, the gap in r²SCAN+rVV10 of a compound of Pb, Bi or Po can be far wider than the real one, as it is in PbTe and Bi₂Te₃.", "With spin–orbit coupling a gap in r²SCAN+rVV10 is usually too narrow, unless the bands are inverted, so it needn't be nearer the real one than the gap without."], "caution": "Some of these results are doubtful; see the notes after them.", "values": {"host_band_gap_eV": 0.81, "stable_charges": [3, 2, 1, 0], "further_charges_may_be_stable": true, "transition_levels": [{"charges": "+3/+2", "above_valence_band_eV": 0.03, "below_conduction_band_eV": 0.77}, {"charges": "+2/+1", "above_valence_band_eV": 0.32, "below_conduction_band_eV": 0.48}, {"charges": "+1/0", "above_valence_band_eV": null, "below_conduction_band_eV": null}], "formation_energy_with_fermi_level_at_valence_band_top_eV": {"+4": 1.14, "+3": 0.93, "+2": 0.96, "+1": 1.28, "0": null}, "formation_energy_with_fermi_level_in_mid_gap_eV": 1.68, "growth_for_these_energies": {"favours_the_defect": "most", "chemical_potentials_from_elements_at_0_K_eV": {"Cr": -0.66}, "in_equilibrium_with": ["elemental Pb", "solid PbCr₅S₈ (structure by analogy)"]}, "unpaired_electrons": {"+3": 3, "+2": 4, "+1": 5}, "capture_of_a_carrier": {"charge_before": 2, "captures": "electron", "zero_phonon_line_eV": 0.48, "relaxation_energy_eV": 0.34, "mean_phonon_energy_meV": 22, "huang_rhys_factor": 15.6, "classical_barrier_to_nonradiative_capture_eV": 0.02, "emission_peak_if_radiative_eV": null, "emission_width_at_300_K_eV": null}}, "structure": {"cell": {"a": 5.941}, "sites": [["Pb", "4a", 0, 0, 0], ["S", "4b", 0.5, 0.5, 0.5]], "relaxed_in": "r²SCAN+rVV10", "starting_structure": "a measured one from the Crystallography Open Database"}, "ground_state": {"method": "r²SCAN+rVV10", "program": "our DFT code", "energy_above_hull_meV_per_atom": 0, "magnetic_order": "none"}, "notes_on_the_results": {"notes": ["Aligned by the mean electrostatic potential, HSE06's valence-band top lies 0.16 eV below r²SCAN+rVV10's, and its conduction-band bottom 0.06 eV above r²SCAN+rVV10's, whose gap is 0.59 eV with the supercell's settings. These values leave out spin–orbit coupling, which narrows the ground state's gap by 0.48 eV. Unless it is said below, a deep level stays put while those edges move, so its depth changes by that edge's shift.", "With r²SCAN+rVV10, VASP also relaxed the states that are stable or nearly so in a larger supercell, of 128 atoms whose images lie 16.8 Å apart, and corrected them likewise. That changed their energies by 0.00 eV at +4, +0.20 eV at +3, +0.08 eV at +2 and −0.01 eV at +1. The results include those changes, while the structures, the relaxation that follows a capture and any other state's energy are the first cell's. Counting from the valence-band top, the first cell alone gave (+3/+2) at 0.15 eV; (+2/+1) at 0.41 eV; (+1/0) not settled. A still larger cell might move (+3/+2) by up to as much again, either way.", "The level (+1/0) isn't given: a further electron may well be held like the one before it, but this method can't show how deeply. It isn't known whether the defect can turn negative.", "At a charge of +3, with three unpaired electrons and 92% of the atoms' spin on one Cr, it has 4 S at 2.37 Å and 2 Pb at 2.84 Å. At a charge of +2, with four unpaired electrons and 92% of the atoms' spin on one Cr, it has 4 S at 2.41 to 2.49 Å and 1 Pb at 2.81 Å. At a charge of +1, with five unpaired electrons and 88% of the atoms' spin on one Cr, it has 4 S at 2.48 to 2.51 Å and 4 Pb at 2.89 to 2.92 Å.", "From its element at 0 K, whatever else that would form, it costs 0.66 eV less.", "At a charge of +2 the defect can capture an electron from the conduction-band bottom, which frees 0.48 eV. The atoms then move, by 3.9 amu^½ Å in mass-weighted distance, and give 0.34 eV to phonons, so the emission peaks at 0.15 eV. Of that relaxation, 0.11 eV is the correction for the cell's size, mostly for the ions' polarisation beyond it. The motion and its forces are only those within the cell. By the forces that set off that motion, the phonons' mean energy is 22 meV, and so the Huang–Rhys factor is 16. That makes the band 0.20 eV wide at half its height in the cold, and 0.32 eV at 300 K. The two states' parabolas cross 0.02 eV up, which is the classical barrier to capture without light. Any error in HSE06's gap passes into these energies. Stiff modes rule the phonons' mean energy, so the Huang–Rhys factor is a lower bound. This isn't the light of a transition within Cr's own d or f shells, which wasn't calculated. By these energies so much of what the capture frees goes to phonons that it would hardly give light, so its peak and width are only for information. In our tests in GaN, this method's emission peaks were 0.15 to 0.9 eV too low.", "Where Cr has a partly filled d or f shell, its levels are less sure, since r²SCAN misplaces such a shell. That near the valence-band top, and at so high a charge, (+3/+2) may not lie in the gap at all, given the error of the correction for the cell's size.", "These further numbers aren't settled. By r²SCAN+rVV10's own states, at +4, +3, +2, +1 and 0, (+1/0) lies 2.46 eV inside the conduction band. A level so far inside a band says little of the defect, since one of its two states is then far from the lowest at its charge.", "These numbers aren't settled, and are only for information. With the Fermi level at the valence-band top, the formation energy came out at 2.08 eV or less at a charge of 0. A bound isn't a run's energy, but that of the next charge with a weakly bound carrier added.", "At a charge of +4, where it isn't stable, the last carriers may be the band's own, which only so small a cell holds near the defect. The level (+3/+2) lies inside r²SCAN's own valence band, and would leave the gap if it moved with that edge to HSE06's. Only its likeliest places were calculated, so a lower one may have been missed. Only the nearest neighbours are listed, so longer bonds may be left out.", "The functionals r²SCAN+rVV10, HSE06 and DD-RSH-CAM agree that this defect can turn positive (a donor level), but not on its charges: in r²SCAN+rVV10 it is stable at a charge of +3, +2, +1 and 0; in HSE06 and DD-RSH-CAM at +2, +1 and 0. A level counts here however deep it is, and needn't dope the crystal. Further charges may be stable in each. The one level that can be compared is (+2/+1): r²SCAN+rVV10, HSE06 and DD-RSH-CAM put it 40%, 52% and 84% of the way up their gaps, and differ by 44% of the gap. Levels that aren't settled in r²SCAN+rVV10, HSE06 or DD-RSH-CAM are left out of this comparison, and the functionals may differ more on those. These results aren't independent: each hybrid starts from r²SCAN+rVV10's structures and spins and tries no other charge, and r²SCAN+rVV10 takes HSE06's band edges.", "Across a series of dopants between the atoms in this crystal, r²SCAN+rVV10 and HSE06 mostly agree on the trend of the levels that both give as values. Among 5 dopants, 10 pairs of those levels have the same charges and lie at least 5% of the gap apart in some functional, and both put 9 of these pairs in the same order. That leaves out any level that one of them doesn't settle, on which they may agree less. DD-RSH-CAM has too few of those levels to be compared."]}, "run_times": {"this_property": ["Our DFT code, r²SCAN single point, 2 runs (2 atoms): 3 s (6×6×6 k-mesh) and 3 s (9×9×9 k-mesh) on 4 vCPUs.", "Our DFT code, r²SCAN single point with band energies, 3 runs (2 atoms): from 2 s (432 k-points, bands at 12 k-points) to 4 s (7×7×7 k-mesh, bands at 4 k-points) on 4 vCPUs (AMD EPYC), summing to 10 s.", "Our DFT code, HSE06 single point with band energies (2 atoms, 7×7×7 k-mesh, bands at 1 k-point): 10 s on 16 vCPUs (AMD EPYC).", "Our DFT code, r²SCAN DFPT Γ-point phonons, permittivity and Born charges with their ground state (2 atoms, 9×9×9 k-mesh, further k-points of its own for the field's response): 24 s on 4 vCPUs (AMD EPYC).", "Our DFT code, r²SCAN DFPT Γ-point phonons with their ground state (2 atoms, 14×14×14 k-mesh): 8 s on 16 vCPUs (AMD EPYC).", "pydefect, finite-size charge corrections, 30 runs: 2 to 3 s each on 4 vCPUs, summing to 70 s.", "Its runs, timed or not, include those on the perfect crystal, and any on an element, but not those behind its hull of competing phases."]}}